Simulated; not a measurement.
{"formula": "B4C", "space_group": "Cm", "property": "sound speeds, the Debye temperature, and rough estimates of the thermal conductivity", "method": {"name": "Christoffel's equation for sound, starting from the crystal as relaxed in revPBE", "program": "dft", "run_in": "revPBE", "by_quantity": ["Debye temperature, longitudinal speed of sound, transverse speed of sound: revPBE, from the elastic constants"], "in_general": "The elastic constants, from strained cells in the ground state's own method, give the speeds and the Debye temperature. Cahill's model gives the conductivity of a glass, and Slack's formula a rough one for the crystal, with no scattering calculated and the anharmonicity guessed from Poisson's ratio. In our test on 51 measured crystals, with r²SCAN's elastic constants, Slack's was typically off by a factor of 2.6, either way. The ground state's own program gives the stresses. Our own scripts fit the elastic constants to them, and apply the published formulas.", "caveats": ["Real boron carbide has mostly B₁₁C icosahedra and C–B–C chains, and is rhombohedral because the C takes different places in different icosahedra. In this ordered monoclinic model it always takes the same."]}, "values": {"longitudinal_sound_speed_of_a_polycrystal_in_km/s": 14.06, "shear_sound_speed_of_a_polycrystal_in_km/s": 8.87, "Debye_mean_of_the_sound_speeds_in_km/s": 9.72, "highest_sound_speed_in_any_direction_in_km/s": 14.97, "lowest_sound_speed_in_any_direction_in_km/s": 7.86, "acoustic_impedance_of_a_polycrystal_in_MRayl": 35.1, "Debye_temperature_from_the_elastic_constants_in_K": 1488, "least_lattice_thermal_conductivity_at_300_K_by_Cahill's_model_in_W/(m_K)": 1.86, "lattice_thermal_conductivity_at_300_K_by_Slack's_formula_in_W/(m_K)": 93.7}, "structure": {"cell": {"a": 8.816, "b": 5.63, "c": 5.081, "beta": 118.86}, "sites": [["B", "2a", 0, 0, 0], ["B", "2a", 0.1854, 0, 0.6568], ["B", "2a", 0.3834, 0, 0.6311], ["B", "2a", 0.6941, 0, 0.8089], ["B", "4b", 0.0249, 0.1625, 0.324], ["B", "4b", 0.1327, 0.2566, 0.1185], ["B", "4b", 0.2509, 0.2543, 0.514], ["B", "4b", 0.3567, 0.161, 0.3042], ["C", "2a", 0.1965, 0, 0.9942], ["C", "2a", 0.5727, 0, 0.9234], ["C", "2a", 0.8176, 0, 0.7007]], "relaxed_in": "revPBE", "starting_structure": "a calculated one from the Materials Project"}, "notes_on_the_results": {"notes": ["Sound, from the elastic constants by the DFT code's revPBE: in a polycrystal 14.06 km/s lengthwise and 8.87 in shear, from a bulk modulus of 231 GPa, a shear modulus of 196 GPa and a density of 2.49 g/cm³. Its acoustic impedance is 35.1 MRayl.", "The three waves' speeds in km/s are 14.04, 8.63 and 8.55 along a; 14.59, 9.52 and 7.91 along b; 13.84, 9.72 and 8.18 along c. Over all directions they range from 7.86 to 14.97.", "Debye temperature: 1488 K, from a mean speed of 9.72 km/s, which is over the single crystal's directions and weights the slowest waves most.", "Cahill's model gives 1.86 W/(m K) at 300 K for the conductivity that its lattice would have as a glass, which is roughly the least that it could have.", "Slack's formula gives 94 W/(m K) at 300 K, for 15 atoms in the primitive cell and a Grüneisen parameter of 1.18, which is only guessed from Poisson's ratio, 0.17. No scattering of phonons was calculated."]}, "run_times": {"this_calculation": ["revPBE relaxation in a fixed cell for the elastic constants, 9 runs (15 atoms, 150 k-points): from 4 s to 17 s (both of those: 5 steps) on 16 vCPUs, summing to 87 s."]}}